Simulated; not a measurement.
{"formula": "La2Cu2O5", "space_group": "P4_2/m", "property": "magnetic ordering temperature, exchange couplings and magnons", "method": {"name": "r²SCAN+U (U = 3 eV on Cu) fit to collinear orders' energies, with a classical Monte Carlo", "program": "The DFT code and UppASD 6.0.2", "known_error": "Our tests had too few crystals with such spins to give its error."}, "notes": ["These values belong to the calculated collinear order, which may well not be the real one, and another order would have others.", "The couplings are from the energies of collinear orders, with the relaxed crystal held. 22 runs were made, in cells of up to 36 atoms. The k-meshes have 18 to 36 points.", "Without a U, this fit gave KCuF₃ five times its measured temperature, so with spins on Cu its temperatures may be far too high.", "The model leaves out anisotropy, which can hold a collinear order against a small gain.", "The Curie–Weiss temperature is much rougher than an ordering temperature, and can have the wrong sign where couplings compete.", "A coupling's neighbours are the number of such pairs that an atom of its first site has, on average.", "With the same couplings, quantum spins S would have mean-field and Curie–Weiss temperatures (S + 1)/S times as large as these classical ones.", "With a U the couplings and magnons may still be too strong. Classical spins order too low, which can hide that in the temperature.", "The remaining notes are on the crystal's structure and ground state.", "In our tests on ten oxides and oxychlorides of divalent Cu, the gap in r²SCAN with a U missed measured ones by 0.4 eV on average, and was from 1.0 too narrow to 0.4 too wide.", "r²SCAN+U can choose the wrong magnetic order, or give one to a crystal that really has none."], "caution": "Some of these results are doubtful; see the notes after them.", "structure": {"cell": {"a": 6.641, "c": 5.558}, "sites": [["La", "4j", 0.1077, 0.268, 0], ["Cu", "4j", 0.4136, 0.6819, 0], ["O", "2e", 0, 0, 0.25], ["O", "8k", 0.2148, 0.5946, 0.2424]], "relaxed_in": "r²SCAN+U (U = 3 eV on Cu)", "starting_structure": "a calculated one from the Alexandria database"}, "values": {"neel_temperature_K": null, "mean_field_temperature_K": null, "curie_weiss_temperature_K": -107, "model_keeps_the_order": false, "magnon_bandwidth_meV": null, "mean_spins_with_what_they_induce_μB": {"Cu": 1.0}, "chief_couplings": [{"pair": "Cu–Cu", "distance_Å": 2.67, "neighbours": 1, "spins": "parallel", "J_meV": -1.03}, {"pair": "Cu–Cu", "distance_Å": 3.36, "neighbours": 4, "spins": "half opposed", "J_meV": -2.07}, {"pair": "Cu–Cu", "distance_Å": 4.38, "neighbours": 1, "spins": "opposed", "J_meV": -0.52}, {"pair": "Cu–Cu", "distance_Å": 5.56, "neighbours": 2, "spins": "opposed", "J_meV": -5.73}, {"pair": "Cu–Cu", "distance_Å": 5.63, "neighbours": 4, "spins": "half opposed", "J_meV": 0.13}, {"pair": "Cu–Cu", "distance_Å": 6.0, "neighbours": 1, "spins": "opposed", "J_meV": -4.69}, {"pair": "Cu–Cu", "distance_Å": 6.17, "neighbours": 2, "spins": "opposed", "J_meV": -0.78}, {"pair": "Cu–Cu", "distance_Å": 6.64, "neighbours": 2, "spins": "opposed", "J_meV": -0.34}, {"pair": "Cu–Cu", "distance_Å": 6.64, "neighbours": 2, "spins": "opposed", "J_meV": 0.34}, {"pair": "Cu–Cu", "distance_Å": 6.93, "neighbours": 1, "spins": "parallel", "J_meV": -0.28}, {"pair": "Cu–Cu", "distance_Å": 7.07, "neighbours": 2, "spins": "parallel", "J_meV": -0.14}]}, "ground_state": {"method": "r²SCAN+U", "program": "dft", "energy_above_hull_meV_per_atom": 24, "magnetic_order": "antiferromagnetic"}, "notes_on_the_results": {"notes": ["They are fitted to E = −Σ J e·e over pairs of unit vectors, so a positive J favours parallel spins. There are 12 couplings, out to 7.1 Å, which take in those of longer bonds. Of the couplings, 1 is too small to tell from none, and taken as none. The fit misses the energies by 0.12 meV per spin, where those energies span 22 meV per spin.", "All of one atom's couplings add up to: Cu +16.6 meV. In such a sum each counts as positive where it favours this order. In the model, parallel spins lie 22 meV per spin above this order, with the structure held.", "Cooled in UppASD, the model ends in a spiral or canted state, 0.67 meV per spin below this order. That gain is 7.4% of the cooled state's energy. In that state the Cu–Cu pairs at 3.36 Å that are opposed in this order have a mean cosine of 0.00, and the Cu–Cu pairs at 3.36 Å that are parallel in this order have a mean cosine of 0.00.", "In a classical Monte Carlo (UppASD) the cooled state orders at 34 K, against 70 K in mean field. Since that state isn't the collinear order that was calculated, neither of its temperatures is given as a value.", "The remaining notes are on the crystal's structure and ground state.", "Another structure of this formula, a measured one (COD 2005541) in space group Pbam, lies 6 meV per atom below the crystal."]}, "run_times": {"this_property": ["r²SCAN+U single point, 16 runs (36 atoms, spin-polarised): from 10 s to 46 s (both of those: 24 k-points) on 16 vCPUs (AMD EPYC), summing to 5.3 min.", "r²SCAN+U single point, 6 runs (spin-polarised): from 19 s (18 atoms, 36 k-points) to 42 s (36 atoms, 18 k-points) on 4 vCPUs (AMD EPYC), summing to 3.5 min.", "UppASD, classical Heisenberg Monte Carlo temperature scan with the model's ground state (8 spins and 88 couplings per cell, supercells of some thousands of spins): 36 s on 16 vCPUs (AMD EPYC).", "Together these used 1.8 vCPU-hours."]}}